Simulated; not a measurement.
{"series": "Core levels after adsorption of ZrCl4 on bare HfO₂", "what_changes": "its form and face", "about": "These values are gathered from the members' own records, and the series may have further members that aren't given here. A pair of members is compared in the methods that have both. The methods disagree on it if two put it in opposite orders, each by more than any stated margin, and it's otherwise too close to tell if one is within that margin. Signs are counted likewise. A percentage is null where the mean size is within the margin. Agreement between methods doesn't show that they're right.", "quantities": [{"quantity": "Zr 3d5/2 binding energy from the clean face's vacuum level, in eV", "methods_and_checks": ["Plane-wave PAW DFT in VASP 6.6.1, as the difference of total energies with and without a core hole, corrected on a surface for the hole's periodic images. Each functional takes the same structure, which r²SCAN+rVV10 in our DFT code relaxed, mostly from a learned potential's proposal. Each element's binding energies are tied to one measured line, so the functionals' agreement on their size shows little, and it's their changes between members that test them. The runs have a frozen core, and on our test molecules r²SCAN's 2p shifts of Al, Si, P and S were on average 6 to 7% larger than all-electron PySCF's, by up to 0.6 eV, and some metals' were off by as large a share or more. A small shift whose initial- and final-state parts nearly cancel can be off by a larger one. A member with unlike atoms of an element gives the sort that its note names. Unless the quantity names an element, that atom can be of another element from one member to the next, as the one that binds comes first. Outside metals each face has its own zero, its vacuum level, so a change of binding energy between faces includes that of their potentials, and spectra wouldn't show it as it stands. Members can differ in their site and coverage, and their own records have the known errors."], "members": [{"member": "bare monoclinic HfO₂(-111)", "note": "3d5/2 of Zr in ZrCl4, bonded to 4 Cl, and to 2 O of the surface; its own record has a doubt; its sort is unchecked against measurements", "r²SCAN": 187.53, "HSE06": 187.58, "PBEsol": 187.11}, {"member": "bare monoclinic HfO₂(001)", "note": "3d5/2 of Zr in ZrCl4, bonded to 4 Cl, and to 2 O of the surface; its own record has a doubt; its sort is unchecked against measurements", "r²SCAN": 187.6, "HSE06": 187.62, "PBEsol": 187.21}], "agreement": {"margin": 0.1, "all methods": {"on_each_member's_sign": {"agree": 2, "disagree": 0}, "on_each_pair's_order": {"agree": 0, "disagree": 0, "too_close_to_tell": 1}}, "HSE06 against r²SCAN": {"on_each_member's_sign": {"agree": 2, "disagree": 0}, "on_each_pair's_order": {"agree": 0, "disagree": 0, "too_close_to_tell": 1}, "mean_difference": 0.035, "mean_absolute_difference_as_percent_of_the_mean_size": 0.0, "mean_absolute_difference_in_changes_between_members_as_percent_of_their_mean_size": null}, "PBEsol against r²SCAN": {"on_each_member's_sign": {"agree": 2, "disagree": 0}, "on_each_pair's_order": {"agree": 0, "disagree": 0, "too_close_to_tell": 1}, "mean_difference": -0.405, "mean_absolute_difference_as_percent_of_the_mean_size": 0.2, "mean_absolute_difference_in_changes_between_members_as_percent_of_their_mean_size": null}}}, {"quantity": "shift from free ZrCl4's Zr bonded to 4 Cl, in eV", "methods_and_checks": ["Plane-wave PAW DFT in VASP 6.6.1, as the difference of total energies with and without a core hole, corrected on a surface for the hole's periodic images. Each functional takes the same structure, which r²SCAN+rVV10 in our DFT code relaxed, mostly from a learned potential's proposal. Each element's binding energies are tied to one measured line, so the functionals' agreement on their size shows little, and it's their changes between members that test them. The runs have a frozen core, and on our test molecules r²SCAN's 2p shifts of Al, Si, P and S were on average 6 to 7% larger than all-electron PySCF's, by up to 0.6 eV, and some metals' were off by as large a share or more. A small shift whose initial- and final-state parts nearly cancel can be off by a larger one. A member with unlike atoms of an element gives the sort that its note names. Unless the quantity names an element, that atom can be of another element from one member to the next, as the one that binds comes first. Outside metals each face has its own zero, its vacuum level, so a change of binding energy between faces includes that of their potentials, and spectra wouldn't show it as it stands. Members can differ in their site and coverage, and their own records have the known errors."], "members": [{"member": "bare monoclinic HfO₂(-111)", "note": "3d5/2 of Zr in ZrCl4, bonded to 4 Cl, and to 2 O of the surface; counted from free ZrCl4's Zr bonded to 4 Cl; its own record has a doubt; its sort is unchecked against measurements", "r²SCAN": -1.82, "HSE06": -1.77, "PBEsol": -1.84}, {"member": "bare monoclinic HfO₂(001)", "note": "3d5/2 of Zr in ZrCl4, bonded to 4 Cl, and to 2 O of the surface; counted from free ZrCl4's Zr bonded to 4 Cl; its own record has a doubt; its sort is unchecked against measurements", "r²SCAN": -1.75, "HSE06": -1.73, "PBEsol": -1.75}], "agreement": {"margin": 0.1, "all methods": {"on_each_member's_sign": {"agree": 2, "disagree": 0}, "on_each_pair's_order": {"agree": 0, "disagree": 0, "too_close_to_tell": 1}}, "HSE06 against r²SCAN": {"on_each_member's_sign": {"agree": 2, "disagree": 0}, "on_each_pair's_order": {"agree": 0, "disagree": 0, "too_close_to_tell": 1}, "mean_difference": 0.035, "mean_absolute_difference_as_percent_of_the_mean_size": 2.0, "mean_absolute_difference_in_changes_between_members_as_percent_of_their_mean_size": null}, "PBEsol against r²SCAN": {"on_each_member's_sign": {"agree": 2, "disagree": 0}, "on_each_pair's_order": {"agree": 0, "disagree": 0, "too_close_to_tell": 1}, "mean_difference": -0.01, "mean_absolute_difference_as_percent_of_the_mean_size": 0.6, "mean_absolute_difference_in_changes_between_members_as_percent_of_their_mean_size": null}}}, {"quantity": "Cl 2p3/2 binding energy from the clean face's vacuum level, in eV", "methods_and_checks": ["Plane-wave PAW DFT in VASP 6.6.1, as the difference of total energies with and without a core hole, corrected on a surface for the hole's periodic images. Each functional takes the same structure, which r²SCAN+rVV10 in our DFT code relaxed, mostly from a learned potential's proposal. Each element's binding energies are tied to one measured line, so the functionals' agreement on their size shows little, and it's their changes between members that test them. The runs have a frozen core, and on our test molecules r²SCAN's 2p shifts of Al, Si, P and S were on average 6 to 7% larger than all-electron PySCF's, by up to 0.6 eV, and some metals' were off by as large a share or more. A small shift whose initial- and final-state parts nearly cancel can be off by a larger one. A member with unlike atoms of an element gives the sort that its note names. Unless the quantity names an element, that atom can be of another element from one member to the next, as the one that binds comes first. Outside metals each face has its own zero, its vacuum level, so a change of binding energy between faces includes that of their potentials, and spectra wouldn't show it as it stands. Members can differ in their site and coverage, and their own records have the known errors."], "members": [{"member": "bare monoclinic HfO₂(-111)", "note": "2p3/2 of Cl in ZrCl4, bonded to Zr, and to 2 Hf of the surface; its own record has a doubt; its sort is unchecked against measurements", "r²SCAN": 203.76, "HSE06": 203.77, "PBEsol": 203.78}, {"member": "bare monoclinic HfO₂(001)", "note": "2p3/2 of Cl in ZrCl4, bonded to Zr, and to 2 Hf of the surface; its own record has a doubt; its sort is unchecked against measurements", "r²SCAN": 205.03, "HSE06": 205.06, "PBEsol": 205.01}], "agreement": {"margin": 0.1, "all methods": {"on_each_member's_sign": {"agree": 2, "disagree": 0}, "on_each_pair's_order": {"agree": 1, "disagree": 0}}, "HSE06 against r²SCAN": {"on_each_member's_sign": {"agree": 2, "disagree": 0}, "on_each_pair's_order": {"agree": 1, "disagree": 0}, "mean_difference": 0.02, "mean_absolute_difference_as_percent_of_the_mean_size": 0.0, "mean_absolute_difference_in_changes_between_members_as_percent_of_their_mean_size": 1.6}, "PBEsol against r²SCAN": {"on_each_member's_sign": {"agree": 2, "disagree": 0}, "on_each_pair's_order": {"agree": 1, "disagree": 0}, "mean_difference": 0.0, "mean_absolute_difference_as_percent_of_the_mean_size": 0.0, "mean_absolute_difference_in_changes_between_members_as_percent_of_their_mean_size": 3.1}}}, {"quantity": "shift from free ZrCl4's Cl bonded to Zr, in eV", "methods_and_checks": ["Plane-wave PAW DFT in VASP 6.6.1, as the difference of total energies with and without a core hole, corrected on a surface for the hole's periodic images. Each functional takes the same structure, which r²SCAN+rVV10 in our DFT code relaxed, mostly from a learned potential's proposal. Each element's binding energies are tied to one measured line, so the functionals' agreement on their size shows little, and it's their changes between members that test them. The runs have a frozen core, and on our test molecules r²SCAN's 2p shifts of Al, Si, P and S were on average 6 to 7% larger than all-electron PySCF's, by up to 0.6 eV, and some metals' were off by as large a share or more. A small shift whose initial- and final-state parts nearly cancel can be off by a larger one. A member with unlike atoms of an element gives the sort that its note names. Unless the quantity names an element, that atom can be of another element from one member to the next, as the one that binds comes first. Outside metals each face has its own zero, its vacuum level, so a change of binding energy between faces includes that of their potentials, and spectra wouldn't show it as it stands. Members can differ in their site and coverage, and their own records have the known errors."], "members": [{"member": "bare monoclinic HfO₂(-111)", "note": "2p3/2 of Cl in ZrCl4, bonded to Zr, and to 2 Hf of the surface; counted from free ZrCl4's Cl bonded to Zr; its own record has a doubt; its sort is unchecked against measurements", "r²SCAN": -2.24, "HSE06": -2.26, "PBEsol": -2.23}, {"member": "bare monoclinic HfO₂(001)", "note": "2p3/2 of Cl in ZrCl4, bonded to Zr, and to 2 Hf of the surface; counted from free ZrCl4's Cl bonded to Zr; its own record has a doubt; its sort is unchecked against measurements", "r²SCAN": -0.97, "HSE06": -0.97, "PBEsol": -1.0}], "agreement": {"margin": 0.1, "all methods": {"on_each_member's_sign": {"agree": 2, "disagree": 0}, "on_each_pair's_order": {"agree": 1, "disagree": 0}}, "HSE06 against r²SCAN": {"on_each_member's_sign": {"agree": 2, "disagree": 0}, "on_each_pair's_order": {"agree": 1, "disagree": 0}, "mean_difference": -0.01, "mean_absolute_difference_as_percent_of_the_mean_size": 0.6, "mean_absolute_difference_in_changes_between_members_as_percent_of_their_mean_size": 1.6}, "PBEsol against r²SCAN": {"on_each_member's_sign": {"agree": 2, "disagree": 0}, "on_each_pair's_order": {"agree": 1, "disagree": 0}, "mean_difference": -0.01, "mean_absolute_difference_as_percent_of_the_mean_size": 1.2, "mean_absolute_difference_in_changes_between_members_as_percent_of_their_mean_size": 3.1}}}, {"quantity": "shift from the substrate's own line, of a surface atom that the species has changed, in eV", "methods_and_checks": ["Plane-wave PAW DFT in VASP 6.6.1, as the difference of total energies with and without a core hole, corrected on a surface for the hole's periodic images. Each functional takes the same structure, which r²SCAN+rVV10 in our DFT code relaxed, mostly from a learned potential's proposal. Each element's binding energies are tied to one measured line, so the functionals' agreement on their size shows little, and it's their changes between members that test them. The runs have a frozen core, and on our test molecules r²SCAN's 2p shifts of Al, Si, P and S were on average 6 to 7% larger than all-electron PySCF's, by up to 0.6 eV, and some metals' were off by as large a share or more. A small shift whose initial- and final-state parts nearly cancel can be off by a larger one. A member with unlike atoms of an element gives the sort that its note names. Unless the quantity names an element, that atom can be of another element from one member to the next, as the one that binds comes first. Outside metals each face has its own zero, its vacuum level, so a change of binding energy between faces includes that of their potentials, and spectra wouldn't show it as it stands. Members can differ in their site and coverage, and their own records have the known errors."], "members": [{"member": "bare monoclinic HfO₂(-111)", "note": "4f7/2 of surface Hf bonded to 6 O, and to Cl of the species; its own record has a doubt; its sort is unchecked against measurements", "r²SCAN": 0.04, "HSE06": 0.05, "PBEsol": 0.02}, {"member": "bare monoclinic HfO₂(001)", "note": "4f7/2 of surface Hf bonded to 5 O, and to Cl of the species; its own record has a doubt; its sort is unchecked against measurements", "r²SCAN": 0.22, "HSE06": 0.23, "PBEsol": 0.21}], "agreement": {"margin": 0.1, "all methods": {"on_each_member's_sign": {"agree": 1, "disagree": 0, "too_close_to_tell": 1}, "on_each_pair's_order": {"agree": 1, "disagree": 0}}, "HSE06 against r²SCAN": {"on_each_member's_sign": {"agree": 1, "disagree": 0, "too_close_to_tell": 1}, "on_each_pair's_order": {"agree": 1, "disagree": 0}, "mean_difference": 0.01, "mean_absolute_difference_as_percent_of_the_mean_size": 7.7, "mean_absolute_difference_in_changes_between_members_as_percent_of_their_mean_size": 0.0}, "PBEsol against r²SCAN": {"on_each_member's_sign": {"agree": 1, "disagree": 0, "too_close_to_tell": 1}, "on_each_pair's_order": {"agree": 1, "disagree": 0}, "mean_difference": -0.015, "mean_absolute_difference_as_percent_of_the_mean_size": 11.5, "mean_absolute_difference_in_changes_between_members_as_percent_of_their_mean_size": 5.6}}}]}